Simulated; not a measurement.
{"formula": "CrIrGa2", "space_group": "Fm-3m", "property": "Bader charges", "method": {"name": "r²SCAN, with Bader's analysis of the density", "program": "our DFT code", "known_error": "In our tests on over 100 crystals, our DFT code's and VASP's mean charges of an element differed by 0.01 e in the median, and by about 0.3 e at most, in perchlorates, where our DFT code's match a calculation with all the electrons."}, "notes": ["A Bader charge is not an oxidation state: in a salt it's usually smaller, and in an alloy it also counts how the atoms share the space.", "Our own script averages the atoms' charges, and gives any maximum of the density on a bond between two like atoms of a non-metal or metalloid to those atoms.", "Electrons between the atoms, as in an electride, count as an atom's unless the density has a maximum there.", "The values leave out spin–orbit coupling.", "The remaining notes are on the crystal's structure and ground state.", "r²SCAN puts the magnetic metals Cr, Fe and Co too low in energy beside many of their compounds, so one that has been made can seem unstable, most of all where that element is among its competing phases.", "r²SCAN can give a metal moments that are too large, or that the real one lacks, and can choose the wrong order."], "structure": {"cell": {"a": 6.081}, "sites": [["Cr", "4a", 0, 0, 0], ["Ir", "4b", 0.5, 0.5, 0.5], ["Ga", "8c", 0.25, 0.25, 0.25]], "relaxed_in": "r²SCAN", "starting_structure": "a calculated one from the Alexandria database"}, "values": {"mean_charges_e": {"Cr": 0.76, "Ir": -1.5, "Ga": 0.37}, "mean_basin_volumes_Å3": {"Cr": 11.0, "Ir": 20.9, "Ga": 12.2}}, "ground_state": {"method": "r²SCAN", "program": "our DFT code", "energy_above_hull_meV_per_atom": 34, "magnetic_order": "ferromagnetic"}, "run_times": {"this_property": ["Our DFT code, r²SCAN single point with Bader charges (4 atoms, 16×16×16 k-mesh, spin-polarised): 41 s on 4 vCPUs (Intel Xeon)."]}}